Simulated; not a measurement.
{"formula": "In3GaAs4", "space_group": "P-43m", "property": "doping limits", "method": {"name": "r²SCAN+rVV10 supercells of the charged native defects, at one k-point, corrected for their size, and set against HSE06's band edges", "program": "VASP 6.6.1, with our DFT code for the band edges and the permittivity, and pydefect 0.10.1 for the correction", "known_error": "Where two crystals' limits differed by 0.75 eV or more, the one with the lower value had reached the higher measured carrier density in 26 of 26 p-type pairs, mostly against three oxides, and 36 of 47 n-type ones, and in wide gaps the limits can be too hopeful by 0.7 eV or more."}, "notes": ["A limit is the Fermi level at which the first of these native defects costs nothing, and says nothing of whether a dopant dissolves or is shallow."], "caution": "The crystal's structure or ground state is in some doubt; see the notes after the results.", "values": {"host_band_gap_eV": 0.58, "p_type_limit_above_valence_band_eV": -0.6, "n_type_limit_below_conduction_band_eV": -0.99, "growth_for_these_limits": "the best for each doping"}, "structure": {"cell": {"a": 5.973}, "sites": [["In", "3c", 0, 0.5, 0.5], ["Ga", "1a", 0, 0, 0], ["As", "4e", 0.2395, 0.2395, 0.2395]], "relaxed_in": "r²SCAN+rVV10", "starting_structure": "an ordered model of a disordered alloy, made by putting other elements into a structure from the Materials Project or the Crystallography Open Database and relaxing it with the learned potential PET-OMat"}, "ground_state": {"method": "r²SCAN+rVV10", "program": "our DFT code", "energy_above_hull_meV_per_atom": 15, "magnetic_order": "none"}, "notes_on_the_results": {"notes": ["The limits are from vacancies of In, Ga and As; interstitial In, Ga and As; the antisites As on Ga, As on In, Ga on As, Ga on In, In on As and In on Ga. Net charges are in brackets, with any spin. With its electrons paired, each is taken at its usual charges, or, if it has none, at growing charges of both signs, up to one that is too great for it, and beyond 4 only as far as its ions' full charges lead. Unpaired electrons are tried where one of those states has a level for them. A listed state needn't be the defect's stable one anywhere in the gap, and at a high charge may include carriers that the host traps beside it. The supercell has 48 atoms, and its images lie 10.3 Å apart. There, at one mean-value k-point, away from Γ, VASP relaxed 56 defect structures with PBEsol, and then, with r²SCAN+rVV10, each defect's best at each charge that it held. A relaxation stops, often at its first step in the second functional, once it is predicted to gain under 4 meV more in the first or 8 meV in the second, and that gain is counted. One that runs out of steps may have up to 50 meV left. The size correction (after Kumagai and Oba) uses a static permittivity of 14.5, from our DFT code's perturbation theory with r²SCAN. That functional gives this crystal a direct gap of only 0.28 eV, so the permittivity is a rough one, from a coarse k-mesh that avoids the points of high symmetry.", "Aligned by the mean electrostatic potential, HSE06's valence-band top lies 0.14 eV below r²SCAN+rVV10's, and its conduction-band bottom 0.18 eV above r²SCAN+rVV10's, whose gap is 0.26 eV with the supercell's settings. The chemical potentials are bounded by the crystal's competing phases, calculated in our DFT code with r²SCAN+rVV10 at 0 K. Any lower form of its own formula is ignored. These energies put the crystal 15 meV per atom above its competing phases of other formulas, which is within the functional's error, so it is taken as level with them, which narrows the chemical potentials' range or fixes them.", "p-type limit: −0.60 eV, counted from the valence-band top into the gap, and so inside the band. Only with the Fermi level there would interstitial Ga (3+) and As on In (2+) cost nothing. This is with chemical potentials, counted from the elements at 0 K, of −0.39 eV for In, −0.55 eV for Ga and −0.33 eV for As, in equilibrium with solid GaAs from the Materials Project and solid InAs from the Materials Project.", "In that growth, with the Fermi level at the valence-band top, the formation energies, in the order in which the donors would pin it, are 1.80 eV for interstitial Ga (3+), 1.20 eV for As on In (2+), 1.91 eV for interstitial In (3+), 1.30 eV for As on Ga (2+), 2.33 eV for the As vacancy (3+), 2.75 eV for interstitial As (3+), 1.84 eV for interstitial Ga (2+, spin 1/2), 2.08 eV for interstitial In (2+, spin 1/2), 2.41 eV for the As vacancy (2+, spin 1/2), 2.91 eV for interstitial As (2+, spin 1/2), 1.51 eV for As on Ga (+, spin 1/2), 1.52 eV for As on In (+, spin 1/2), 1.82 eV for interstitial Ga (+), 2.04 eV for the As vacancy (+), 2.22 eV for interstitial In (+) and 2.37 eV for interstitial As (+). Where a defect costs more at a greater charge, by these energies it never takes that charge with the Fermi level in the gap. Interstitial Ga (3+) has 4 As at 2.53 Å.", "n-type limit: −0.99 eV, counted from the conduction-band bottom into the gap, and so inside the band. Only with the Fermi level there would the Ga vacancy (3−) and Ga on As (2−) cost nothing. This is with chemical potentials, counted from the elements at 0 K, of −0.11 eV for In, −0.27 eV for Ga and −0.61 eV for As, in equilibrium with solid GaAs from the Materials Project and solid InAs from the Materials Project.", "In that growth, with the Fermi level at the conduction-band bottom, the formation energies, in the order in which the acceptors would pin it, are 2.97 eV for the Ga vacancy (3−), 1.98 eV for Ga on As (2−), 3.21 eV for the In vacancy (3−), 2.48 eV for In on As (2−), 3.73 eV for the As vacancy (3−), 5.05 eV for the As vacancy (4−, spin 1/2), 3.06 eV for the As vacancy (2−, spin 1/2), 3.24 eV for the Ga vacancy (2−, spin 1/2), 3.39 eV for the In vacancy (2−, spin 1/2), 1.81 eV for Ga on As (−, spin 1/2), 2.10 eV for In on As (−, spin 1/2), 6.37 eV for interstitial As (3−), 2.40 eV for the As vacancy (−), 5.48 eV for interstitial As (2−, spin 1/2) and 3.65 eV for interstitial As (−). Where a defect costs more at a greater charge, by these energies it never takes that charge with the Fermi level in the gap. Around the Ga vacancy (3−), its 4 nearest As (at first 2.48 Å away) move about 0.3 Å inwards.", "Ga on In (2−), Ga on In (−), In on Ga (2−) and In on Ga (−) are left out, since each doesn't hold that charge here, and gives electrons to the conduction band or to distant atoms. Whether a defect holds a charge was tested only in PBEsol or r²SCAN, so a state that is left out might be held with the Fermi level between r²SCAN's band edge and HSE06's. The n-type limit lies beyond r²SCAN's own band edge, so such a state could pin the Fermi level sooner. A hole or an electron in a wide orbital that is made of a band's own states is taken to move with that band's edge from r²SCAN to HSE06. The formation energies above include that change, which is 0.14 eV for the Ga vacancy (2−, spin 1/2) and 0.14 eV for the In vacancy (2−, spin 1/2). Far inside a band, a charge state that wasn't calculated can form first. So may one that the defect doesn't hold at the band's edge. Such a limit can therefore be too hopeful, by up to about 1 eV.", "The remaining notes are on the crystal's structure and ground state.", "In r²SCAN+rVV10, a gap as narrow as this crystal's is often half the real one, or less."]}, "run_times": {"this_property": ["Our DFT code, r²SCAN single point, 2 runs (8 atoms): 9 s (54 k-points) and 15 s (256 k-points) on 4 vCPUs (Intel Xeon).", "Our DFT code, r²SCAN single point with band energies, 4 runs (8 atoms): from 9 s (5×5×5 k-mesh, bands at 4 k-points) to 16 s (108 k-points, bands at 51 k-points) on 4 vCPUs, summing to 47 s.", "Our DFT code, HSE06 single point with band energies, 2 runs (8 atoms, 5×5×5 k-mesh): 37 s (bands at 1 k-point) and 44 s (bands at 3 k-points) on 16 vCPUs (AMD EPYC).", "Our DFT code, r²SCAN DFPT permittivity and Born charges with their ground state (8 atoms, 54 k-points): 3.3 min on 4 vCPUs (Intel Xeon).", "Our DFT code, r²SCAN DFPT Γ-point phonons with their ground state (8 atoms, 54 k-points): 17 min on 4 vCPUs (Intel Xeon).", "pydefect, finite-size charge corrections, 87 runs: 2 to 4 s each on 4 vCPUs, summing to 3.2 min.", "Its runs, timed or not, include those on the perfect crystal, and any on an element, but not those behind its hull of competing phases."]}}